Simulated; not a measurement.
{"material": "β-Al₀.₅In₀.₅GaO₃/β-Al₀.₇₅In₀.₂₅GaO₃ on β-Al₀.₇₅In₀.₂₅GaO₃(001)", "family": "junctions of β-Ga₂O₃'s alloys", "design": {"substrate": "beta-Al0.75In0.25GaO3", "face": "001", "first": "beta-Al0.5In0.5GaO3", "second": "beta-Al0.75In0.25GaO3"}, "junction": "β-Al₀.₅In₀.₅GaO₃/β-Al₀.₇₅In₀.₂₅GaO₃ on β-Al₀.₇₅In₀.₂₅GaO₃(001)", "structure": "β-gallia", "substrate": "β-Al₀.₇₅In₀.₂₅GaO₃", "face": "(001)", "method": {"program": "dft", "version": "0.2.0 for most permittivities and relaxations of superlattices", "settings": "PAW at 520 eV. Each layer is relaxed in r²SCAN as a strained bulk crystal. Its band edges are those of a dielectric-dependent hybrid, which is PBE0 with its share of exact exchange set once to the inverse of the layer's electronic permittivity in r²SCAN. r²SCAN adds the shifts from a finer k-mesh and from spin–orbit coupling. The potentials at the atoms of an r²SCAN superlattice line up the two layers, whose middles are held while the interfaces relax, and the barriers are the mean of its two interfaces'."}, "check_against_measurements": {"summary": "The barrier for electrons was compared with 10 measured junctions of β-(Al,Ga)₂O₃ on β-Ga₂O₃ (Bhuiyan et al., 2020, 2021 and 2023; Wakabayashi et al., 2018), each a valence offset from photoemission plus measured gaps, with up to 52% Al, which was rounded to eighths. Its mean error was 0.07 eV in a value and 0.12 eV in a change between two junctions, but nine of the ten come from one laboratory and are uncertain by 0.15 to 0.2 eV, and four are on (100), which isn't offered here since its calculated value depends by up to 0.2 eV on where the alloy's cell is cut. The barrier for holes, on which the type of alignment rests, failed its check, and the face's effect, alloys with In or more Al, other substrates and the gaps are unchecked.", "properties": {"barrier for electrons": {"bar": "met", "least_change_taken_as_resolved": "0.2 eV"}}, "failed": {"barrier for holes": "an error in a change of 0.133 eV, against a bar of 0.06 and 0.125 for predicting no change"}}, "warnings": "An alloy is one small ordered cell, the interfaces are undoped, and the atoms don't vibrate. Whether a layer could be grown, or would relax its strain, separate or take another structure, is untested.", "definitions": "The barrier for electrons is the second layer's conduction edge less the first's, and that for holes is the first's valence edge less the second's. Of the four methods, the last is the result, and the only one that the check against measurements speaks of. The substrate only sets the lattice in the plane. Strain is positive under tension, against a lattice that in an alloy is interpolated linearly between calculated ones.", "barriers_from_the_first_layer_into_the_second_eV": {"r²SCAN": {"electrons": 0.431, "holes": 0.103}, "HSE06": {"electrons": 0.44, "holes": 0.124}, "dielectric-dependent hybrid": {"electrons": 0.484, "holes": 0.197}, "that hybrid with spin–orbit coupling": {"electrons": 0.483, "holes": 0.197}}, "calculated_alignment": "straddling (type I)", "layers": [{"material": "β-Al₀.₅In₀.₅GaO₃", "is_an_ordered_model_of_an_alloy": true, "strains_along_the_cell_vectors_in_the_plane_percent": [-1.9, -2.03], "principal_strains_in_the_plane_percent": [-2.03, -1.9], "strain_along_the_growth_percent": 1.69, "mean_bonds_A": {"In–O": 2.13, "Al–O": 1.955, "Ga–O in tetrahedra": 1.841}, "electronic_permittivity_r2scan": 3.63, "share_of_exact_exchange": 0.276, "orbitals_of_the_edges_r2scan": {"valence": {"O 2p": 0.983, "Ga 3d": 0.01}, "conduction": {"O 2s": 0.281, "O 2p": 0.089, "In 5s": 0.232, "In 5p": 0.013, "Al 3s": 0.071, "Ga 4s": 0.302, "Ga 4p": 0.009}}, "gap_eV": {"r²SCAN": 2.764, "HSE06": 3.838, "dielectric-dependent hybrid": 4.814, "that hybrid with spin–orbit coupling": 4.816}, "structure_before_relaxing_A": {"symbols": ["O", "O", "O", "O", "O", "O", "O", "O", "O", "O", "O", "O", "In", "Al", "In", "Al", "Ga", "Ga", "Ga", "Ga"], "cell": [[12.268, 0.0, 0.0], [0.0, 3.037, 0.0], [-1.325217, 0.0, 5.787593]], "positions": [[1.878446, 0.0, 0.636635], [8.012446, 1.5185, 0.636635], [5.744347, 0.0, 1.487411], [11.878347, 1.5185, 1.487411], [9.566516, 0.0, 2.529178], [3.432516, 1.5185, 2.529178], [1.376267, 0.0, 3.258415], [7.510267, 1.5185, 3.258415], [5.198436, 0.0, 4.300182], [-0.935564, 1.5185, 4.300182], [9.064337, 0.0, 5.150958], [2.930337, 1.5185, 5.150958], [7.680762, 0.0, 1.817304], [1.546762, 1.5185, 1.817304], [3.262021, 0.0, 3.970289], [9.396021, 1.5185, 3.970289], [10.892211, 0.0, 1.186457], [4.758211, 1.5185, 1.186457], [0.050573, 0.0, 4.601137], [6.184573, 1.5185, 4.601137]]}, "structure_after_relaxing_A": {"symbols": ["O", "O", "O", "O", "O", "O", "O", "O", "O", "O", "O", "O", "In", "Al", "In", "Al", "Ga", "Ga", "Ga", "Ga"], "cell": [[12.268, 0.0, 0.0], [0.0, 3.037, 0.0], [-1.318909, 0.0, 5.815905]], "positions": [[1.740565, -0.0, 0.638753], [8.183496, 1.5185, 0.593809], [5.615058, 0.0, 1.463606], [11.877447, 1.5185, 1.457066], [9.731438, 0.0, 2.680008], [3.272344, 1.5185, 2.352614], [1.217652, 0.0, 3.135896], [7.676747, 1.5185, 3.463291], [5.334033, 0.0, 4.352298], [-0.928356, 1.5185, 4.358839], [9.208526, 0.0, 5.177152], [2.765594, 1.5185, 5.222096], [7.695673, 0.0, 1.93082], [1.40997, 1.5185, 1.751127], [3.253417, 0.0, 3.885085], [9.539121, 1.5185, 4.064778], [10.893771, 0.0, 1.185313], [4.634358, 1.5185, 1.118779], [0.055319, 0.0, 4.630592], [6.314733, 1.5185, 4.697126]]}}, {"material": "β-Al₀.₇₅In₀.₂₅GaO₃", "is_an_ordered_model_of_an_alloy": true, "strains_along_the_cell_vectors_in_the_plane_percent": [0.0, 0.0], "principal_strains_in_the_plane_percent": [0.0, 0.0], "strain_along_the_growth_percent": 0.18, "mean_bonds_A": {"In–O": 2.134, "Al–O": 1.952, "Ga–O in tetrahedra": 1.848}, "electronic_permittivity_r2scan": 3.5, "share_of_exact_exchange": 0.286, "orbitals_of_the_edges_r2scan": {"valence": {"O 2p": 0.982, "Ga 3d": 0.009}, "conduction": {"O 2s": 0.293, "O 2p": 0.071, "In 5s": 0.152, "Al 3s": 0.125, "Ga 4s": 0.345, "Ga 4p": 0.008}}, "gap_eV": {"r²SCAN": 3.298, "HSE06": 4.402, "dielectric-dependent hybrid": 5.495, "that hybrid with spin–orbit coupling": 5.496}, "structure_before_relaxing_A": {"symbols": ["O", "O", "O", "O", "O", "O", "O", "O", "O", "O", "O", "O", "In", "Al", "Al", "Al", "Ga", "Ga", "Ga", "Ga"], "cell": [[12.268, 0.0, 0.0], [0.0, 3.037, 0.0], [-1.343098, 0.0, 5.632068]], "positions": [[1.876479, 0.0, 0.619527], [8.010479, 1.5185, 0.619527], [5.739752, 0.0, 1.447441], [11.873752, 1.5185, 1.447441], [9.558702, 0.0, 2.461214], [3.424702, 1.5185, 2.461214], [1.3662, 0.0, 3.170854], [7.5002, 1.5185, 3.170854], [5.18515, 0.0, 4.184626], [-0.94885, 1.5185, 4.184626], [9.048423, 0.0, 5.01254], [2.914423, 1.5185, 5.01254], [7.675147, 0.0, 1.768469], [1.541147, 1.5185, 1.768469], [3.249755, 0.0, 3.863598], [9.383755, 1.5185, 3.863598], [10.888545, 0.0, 1.154574], [4.754545, 1.5185, 1.154574], [0.036357, 0.0, 4.477494], [6.170357, 1.5185, 4.477494]]}, "structure_after_relaxing_A": {"symbols": ["O", "O", "O", "O", "O", "O", "O", "O", "O", "O", "O", "O", "In", "Al", "Al", "Al", "Ga", "Ga", "Ga", "Ga"], "cell": [[12.268, 0.0, 0.0], [0.0, 3.037, 0.0], [-1.369563, 0.0, 5.642331]], "positions": [[1.861829, 0.0, 0.683848], [8.062135, 1.5185, 0.451186], [5.5535, 0.0, 1.359284], [11.971689, 1.5185, 1.501123], [9.686109, 0.0, 2.592343], [3.311747, 1.5185, 2.449983], [1.364576, 0.0, 3.170517], [7.57182, 1.5185, 3.338657], [5.041604, 0.0, 4.09301], [-0.943006, 1.5185, 4.246213], [9.199362, 0.0, 5.063364], [2.867673, 1.5185, 4.898256], [7.639539, 0.0, 1.792389], [1.513563, 1.5185, 1.808799], [3.178093, 0.0, 3.793542], [9.477558, 1.5185, 3.965351], [10.966855, 0.0, 1.219566], [4.561281, 1.5185, 1.057844], [0.054026, 0.0, 4.528783], [6.044414, 1.5185, 4.409256]]}}], "superlattice": {"thicknesses_A": {"β-Al₀.₅In₀.₅GaO₃": 14.5, "β-Al₀.₇₅In₀.₂₅GaO₃": 14.1}, "atoms_held": [1, 4, 7, 10, 13, 16, 19, 21, 23, 25, 26, 28, 31, 34, 37, 39, 41, 44, 46, 48, 51, 53, 54, 56, 58, 60, 63, 66, 69, 72, 75, 78, 80, 82, 85, 88, 91, 93, 95, 98], "structure_before_relaxing_A": {"symbols": ["O", "O", "O", "O", "O", "O", "O", "O", "O", "O", "O", "O", "O", "O", "O", "O", "O", "O", "O", "O", "O", "O", "O", "O", "O", "O", "O", "O", "O", "O", "In", "In", "In", "Al", "Al", "Al", "In", "In", "Al", "Al", "Ga", "Ga", "Ga", "Ga", "Ga", "Ga", "Ga", "Ga", "Ga", "Ga", "O", "O", "O", "O", "O", "O", "O", "O", "O", "O", "O", "O", "O", "O", "O", "O", "O", "O", "O", "O", "O", "O", "O", "O", "O", "O", "O", "O", "O", "O", "In", "In", "Al", "Al", "Al", "Al", "Al", "Al", "Al", "Al", "Ga", "Ga", "Ga", "Ga", "Ga", "Ga", "Ga", "Ga", "Ga", "Ga"], "cell": [[12.268, 0.0, 0.0], [0.0, 3.037, 0.0], [5.54682, 0.0, 28.64559]], "positions": [[1.740565, 0.0, 0.638753], [12.689656, 0.0, 6.454658], [11.370747, 0.0, 12.270563], [8.183496, 1.5185, 0.593809], [6.864587, 1.5185, 6.409714], [5.545678, 1.5185, 12.225619], [5.615058, 0.0, 1.463606], [4.296149, 0.0, 7.279511], [2.97724, 0.0, 13.095416], [11.877447, 1.5185, 1.457066], [10.558538, 1.5185, 7.272971], [9.239629, 1.5185, 13.088876], [9.731438, 0.0, 2.680008], [8.412529, 0.0, 8.495913], [7.09362, 0.0, 14.311818], [3.272344, 1.5185, 2.352614], [1.953435, 1.5185, 8.168519], [12.902526, 1.5185, 13.984424], [1.217652, 0.0, 3.135896], [12.166743, 0.0, 8.951801], [7.676747, 1.5185, 3.463291], [6.357838, 1.5185, 9.279196], [5.334033, 0.0, 4.352298], [4.015124, 0.0, 10.168203], [11.339644, 1.5185, 4.358839], [10.020735, 1.5185, 10.174744], [9.208526, 0.0, 5.177152], [7.889617, 0.0, 10.993057], [2.765594, 1.5185, 5.222096], [13.714685, 1.5185, 11.038001], [7.695673, 0.0, 1.93082], [6.376764, 0.0, 7.746725], [5.057855, 0.0, 13.56263], [1.40997, 1.5185, 1.751127], [12.359061, 1.5185, 7.567032], [11.040152, 1.5185, 13.382937], [3.253417, 0.0, 3.885085], [1.934508, 0.0, 9.70099], [9.539121, 1.5185, 4.064778], [8.220212, 1.5185, 9.880683], [10.893771, 0.0, 1.185313], [9.574862, 0.0, 7.001218], [8.255953, 0.0, 12.817123], [4.634358, 1.5185, 1.118779], [3.315449, 1.5185, 6.934684], [14.26454, 1.5185, 12.750589], [12.323319, 0.0, 4.630592], [11.00441, 0.0, 10.446497], [6.314733, 1.5185, 4.697126], [4.995824, 1.5185, 10.513031], [10.147775, 0.0, 18.044776], [8.778212, 0.0, 23.687107], [4.080081, 1.5185, 17.812114], [14.978518, 1.5185, 23.454445], [13.839446, 0.0, 18.720212], [12.469883, 0.0, 24.362543], [7.989635, 1.5185, 18.862051], [6.620072, 1.5185, 24.504382], [5.704055, 0.0, 19.953271], [16.602492, 0.0, 25.595602], [11.597693, 1.5185, 19.810911], [10.22813, 1.5185, 25.453242], [11.020085, 0.0, 14.889114], [9.650522, 0.0, 20.531445], [8.280959, 0.0, 26.173776], [4.959329, 1.5185, 15.057254], [15.857766, 1.5185, 20.699585], [14.488203, 1.5185, 26.341916], [14.697113, 0.0, 15.811607], [13.32755, 0.0, 21.453938], [11.957987, 0.0, 27.096269], [8.712503, 1.5185, 15.96481], [7.34294, 1.5185, 21.607141], [5.973377, 1.5185, 27.249472], [6.586871, 0.0, 16.781961], [5.217308, 0.0, 22.424292], [16.115745, 0.0, 28.066623], [12.523182, 1.5185, 16.616853], [11.153619, 1.5185, 22.259184], [9.784056, 1.5185, 27.901515], [15.925485, 0.0, 19.153317], [14.555922, 0.0, 24.795648], [9.799509, 1.5185, 19.169727], [8.429946, 1.5185, 24.812058], [12.833602, 0.0, 15.512139], [11.464039, 0.0, 21.15447], [10.094476, 0.0, 26.796801], [6.865067, 1.5185, 15.683948], [5.495504, 1.5185, 21.326279], [16.393941, 1.5185, 26.96861], [6.984801, 0.0, 18.580494], [5.615238, 0.0, 24.222825], [12.847227, 1.5185, 18.418772], [11.477664, 1.5185, 24.061103], [9.709535, 0.0, 16.24738], [8.339972, 0.0, 21.889711], [6.970409, 0.0, 27.532042], [3.431923, 1.5185, 16.127853], [14.33036, 1.5185, 21.770184], [12.960797, 1.5185, 27.412515]]}, "structure_after_relaxing_A": {"symbols": ["O", "O", "O", "O", "O", "O", "O", "O", "O", "O", "O", "O", "O", "O", "O", "O", "O", "O", "O", "O", "O", "O", "O", "O", "O", "O", "O", "O", "O", "O", "In", "In", "In", "Al", "Al", "Al", "In", "In", "Al", "Al", "Ga", "Ga", "Ga", "Ga", "Ga", "Ga", "Ga", "Ga", "Ga", "Ga", "O", "O", "O", "O", "O", "O", "O", "O", "O", "O", "O", "O", "O", "O", "O", "O", "O", "O", "O", "O", "O", "O", "O", "O", "O", "O", "O", "O", "O", "O", "In", "In", "Al", "Al", "Al", "Al", "Al", "Al", "Al", "Al", "Ga", "Ga", "Ga", "Ga", "Ga", "Ga", "Ga", "Ga", "Ga", "Ga"], "cell": [[12.268, 0.0, 0.0], [0.0, 3.037, 0.0], [5.54682, 0.0, 28.64559]], "positions": [[1.790906, 0.0, 0.675135], [12.689656, 0.0, 6.454658], [11.403563, 0.0, 12.300814], [8.034357, 1.5185, 0.523565], [6.864587, 1.5185, 6.409714], [5.566653, 1.5185, 12.210673], [5.563358, 0.0, 1.466833], [4.296149, 0.0, 7.279511], [2.949404, 0.0, 13.019391], [11.911457, 1.5185, 1.482801], [10.558538, 1.5185, 7.272971], [9.276197, 1.5185, 13.141231], [9.706252, 0.0, 2.663316], [8.412529, 0.0, 8.495913], [7.064364, 0.0, 14.29694], [3.286172, 1.5185, 2.339566], [1.953435, 1.5185, 8.168519], [12.912981, 1.5185, 14.124273], [1.233236, 0.0, 3.152244], [12.166743, 0.0, 8.951801], [7.66819, 1.5185, 3.446354], [6.357838, 1.5185, 9.279196], [5.338876, 0.0, 4.365586], [4.015124, 0.0, 10.168203], [11.333309, 1.5185, 4.341672], [10.020735, 1.5185, 10.174744], [9.208526, 0.0, 5.177152], [7.910623, 0.0, 11.00704], [2.765594, 1.5185, 5.222096], [13.678137, 1.5185, 11.043018], [7.660188, 0.0, 1.893053], [6.376764, 0.0, 7.746725], [5.018531, 0.0, 13.524539], [1.439202, 1.5185, 1.79391], [12.359061, 1.5185, 7.567032], [11.096287, 1.5185, 13.426995], [3.278762, 0.0, 3.881161], [1.934508, 0.0, 9.70099], [9.52075, 1.5185, 4.062281], [8.220212, 1.5185, 9.880683], [10.921847, 0.0, 1.23484], [9.574862, 0.0, 7.001218], [8.277698, 0.0, 12.829882], [4.614814, 1.5185, 1.042573], [3.315449, 1.5185, 6.934684], [14.196809, 1.5185, 12.784068], [12.323319, 0.0, 4.630592], [11.015219, 0.0, 10.46197], [6.314733, 1.5185, 4.697126], [4.990078, 1.5185, 10.509729], [10.143848, 0.0, 18.034775], [8.778212, 0.0, 23.687107], [4.04408, 1.5185, 17.799396], [14.978518, 1.5185, 23.454445], [13.839446, 0.0, 18.720212], [12.464808, 0.0, 24.373026], [7.989635, 1.5185, 18.862051], [6.621623, 1.5185, 24.504789], [5.704055, 0.0, 19.953271], [16.591605, 0.0, 25.590972], [11.597693, 1.5185, 19.810911], [10.231828, 1.5185, 25.45802], [10.977987, 0.0, 14.831556], [9.650522, 0.0, 20.531445], [8.284415, 0.0, 26.184014], [4.928274, 1.5185, 15.056262], [15.857766, 1.5185, 20.699585], [14.477117, 1.5185, 26.356079], [14.658156, 0.0, 15.767564], [13.32755, 0.0, 21.453938], [11.969603, 0.0, 27.134105], [8.70793, 1.5185, 15.956415], [7.34294, 1.5185, 21.607141], [5.952582, 1.5185, 27.227824], [6.582595, 0.0, 16.771098], [5.217308, 0.0, 22.424292], [16.084066, 0.0, 28.069526], [12.492438, 1.5185, 16.595694], [11.153619, 1.5185, 22.259184], [9.814077, 1.5185, 27.905083], [15.925485, 0.0, 19.153317], [14.55139, 0.0, 24.800081], [9.799509, 1.5185, 19.169727], [8.429527, 1.5185, 24.814859], [12.778191, 0.0, 15.471794], [11.464039, 0.0, 21.15447], [10.107412, 0.0, 26.792645], [6.870411, 1.5185, 15.6629], [5.495504, 1.5185, 21.326279], [16.375183, 1.5185, 26.975471], [6.986312, 0.0, 18.569509], [5.615238, 0.0, 24.222825], [12.841441, 1.5185, 18.402415], [11.477664, 1.5185, 24.061103], [9.703113, 0.0, 16.227151], [8.339972, 0.0, 21.889711], [6.944044, 0.0, 27.52264], [3.391222, 1.5185, 16.117169], [14.33036, 1.5185, 21.770184], [12.976526, 1.5185, 27.461502]]}}, "run_times": ["r²SCAN relaxation of a strained layer in the DFT code, 2 runs (20 atoms): 36 to 50 s each on 16 vCPUs (AMD EPYC, Intel Xeon).", "r²SCAN bands and permittivity of a strained layer in the DFT code, 2 runs (20 atoms): 78 to 128 s each on 16 vCPUs (AMD EPYC, Intel Xeon).", "r²SCAN, HSE06, dielectric-dependent hybrid and spin–orbit levels of a strained layer in the DFT code, 2 runs (20 atoms): 101 to 171 s each on 16 vCPUs (Intel Xeon).", "r²SCAN relaxation of the superlattice (100 atoms): 89 s on 16 vCPUs (AMD EPYC)."]}